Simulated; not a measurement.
{"material": "LuPtAl", "space_group": "Pnma (62)", "method": "Plane-wave PAW DFT in our DFT code, on a perfect, fully ordered crystal, which may really be disordered, or stable only at another pressure or temperature. The main method, r²SCAN, relaxed it at 0 K within its space group, and searched its primitive cell for a lower electronic or magnetic state. Its Fermi surface is in r²SCAN, PBEsol, LAK (the meta-GGA of Lebeda, Aschebrock and Kümmel), HSE06 and r²SCAN with spin–orbit coupling, all from that structure and any moments, with no further search. Spin–orbit coupling is left out unless it's named. The interpolated bands were cut into sheets at a row of energies, for a thermal mean at 295 K, and Chambers's formula was summed over the electrons' semiclassical orbits on them, without magnetic breakdown. Except in any section on phonons, the scattering isn't calculated. Every state is assumed to have either the same mean free path λ or the same relaxation time, whose size then cancels from the weak-field Hall coefficient. In r²SCAN with spin–orbit coupling the sheets are the program's coarser ones, since the run with the usual ones failed. The Hall tensors for assumed scattering in r²SCAN with spin–orbit coupling, at 295 K, and any bands' parts of them, come instead from further runs, in which our own code summed the weak-field limit of Chambers's formula over the sheets' triangles, with no orbits. Those sheets were cut at the usual accuracy.", "definitions": "The Hall tensor R is that of E = (R B) × J, and is negative for electrons. Its mean is a third of its trace. The Hall density is 1/|eR|, from that mean, and counts the carriers only for a single round pocket. ρλ is the resistivity times an equal path, and its mean is that of the mean conductivity. The Hall mobility is the size of the mean R over the mean resistivity, so in an anisotropic metal it mixes directions. It's left out where the anisotropy is extreme, or puts it above the mobility for every choice of axes. The ballistic conductance is per area of the named plane. x lies along a, y in the plane of a and b, and z at right angles to both.", "tests": "Our tests, as shares of a Hall tensor's largest component (or of 0.5e-10 m³/C, if that is more), for assumed scattering: in the main method, finer meshes and sheets moved about 4,000 metals' tensors at 0 K by a median 0.3%, about one in 100 by over 10%, and the worst by 56%. Our own sum over the triangles stands in for the orbits where the usual sheets failed, where ρλ differs over tenfold between directions, or where the tensors at 0 and 295 K lie very far apart. In PBEsol, VASP with BoltzTraP2 repeated 131 cells of up to 8 atoms within a median 2.5% for equal paths and 5% for equal times, though a tenth were over about 20% off, and the worst 73%. The finer settings moved the mean transverse magnetoresistance at 100 T nm by a median 0.3% of itself and up to 20%, where it's over 0.001%. HSE06's k-mesh is twice as coarse as the others', and neither it nor the phonons' meshes were tested.", "lab_check": "Our Hall coefficients missed their lab check, which was fixed beforehand for equal paths. In 15 nonmagnetic compounds at room temperature, two of them silicides and none an aluminide, the main method's differed from the measured ones by a median 59%, with one sign wrong, and 5 of 14 elements' signs were wrong too. For equal times the compounds' differed by 57%, with no sign wrong. With the phonons' own scattering they differed by 39%, with no sign wrong, in the 14 that gave a value. Most of the measurements are of films or were read off figures, and three doubtful ones were left out. Other studies of three of our worst misses, which we looked for only afterwards, differ from those used by up to tenfold and lie nearer to ours, so these figures may overstate our errors up to twofold.", "series": ["Crystals in Pnma with 4 Al, 4 Pt and 4 X in the primitive cell: Hall coefficients", "Crystals in Pnma with 4 Lu, 4 Pt and 4 X in the primitive cell: Hall coefficients"], "doubts": ["Some of these results are doubtful; see the notes after them."], "with_the_phonons'_scattering": "Its phonons weren't calculated, so its stability is unchecked too.", "Hall_coefficient_at_295_K_for_assumed_scattering_1e-10_m3_C": {"r²SCAN": {"equal_mean_free_paths": {"field along a": -1.37, "field along b": -1.17, "field along c": 1.82, "mean": -0.242}, "equal_relaxation_times": {"field along a": 3.75, "field along b": 3.52, "field along c": 3.72, "mean": 3.66}}, "PBEsol": {"equal_mean_free_paths": {"field along a": -0.597, "field along b": -0.465, "field along c": 1.3, "mean": 0.078}, "equal_relaxation_times": {"field along a": 3.29, "field along b": 3.86, "field along c": 3.81, "mean": 3.65}}, "LAK": {"equal_mean_free_paths": {"field along a": -1.19, "field along b": -1.2, "field along c": 1.99, "mean": -0.132}, "equal_relaxation_times": {"field along a": 3.97, "field along b": 3.14, "field along c": 3.41, "mean": 3.51}}, "HSE06": {"equal_mean_free_paths": {"field along a": -1.5, "field along b": -1.15, "field along c": 2.04, "mean": -0.204}, "equal_relaxation_times": {"field along a": 3.4, "field along b": 3.65, "field along c": 3.82, "mean": 3.62}}, "r²SCAN with spin–orbit coupling": {"equal_mean_free_paths": {"field along a": 0.518, "field along b": -0.858, "field along c": 1.2, "mean": 0.287}, "equal_relaxation_times": {"field along a": 3.42, "field along b": 4.47, "field along c": 3.62, "mean": 3.84}}}, "its_mean_for_equal_paths": {"sign": "The methods disagree on its sign.", "range_across_methods_1e-10_m3_C": 0.529, "as_percent_of_their_mean_size": 280.0, "equal_times_give_the_opposite_sign_in": ["r²SCAN", "LAK", "HSE06"]}, "from_that_mean": {"r²SCAN with spin–orbit coupling": {"sign": "as of holes", "Hall_density_1e22_per_cm3": 21.8, "Hall_density_per_atom": 4.07, "Hall_mobility_for_each_nm_of_path_cm2_V_s": 0.141}}, "by_band_in_r²SCAN_for_equal_paths": {"about": "The bands near the Fermi level, upwards in energy, but for those with next to no part. Two that a screw axis sticks together on a face of the zone count as one.", "bands": [{"percent_of_the_conductivity": 7.4, "part_of_the_mean_Hall_coefficient_1e-10_m3_C": 1.45}, {"percent_of_the_conductivity": 46.3, "part_of_the_mean_Hall_coefficient_1e-10_m3_C": 1.79}, {"percent_of_the_conductivity": 46.3, "part_of_the_mean_Hall_coefficient_1e-10_m3_C": -3.47}, {"percent_of_the_conductivity": 0.0, "part_of_the_mean_Hall_coefficient_1e-10_m3_C": -0.012}]}, "magnetoresistance": {"about": "The rise of the resistivity in a field, in % and to no finer than 0.001, for equal paths. It depends only on the field times the path. A mean is over fields and currents along x, y and z. These values have no lab check.", "transverse_mean": {"r²SCAN": {"100 T nm": 1.8, "1000 T nm": 41.0}, "PBEsol": {"100 T nm": 1.8, "1000 T nm": 42.0}, "LAK": {"100 T nm": 1.9, "1000 T nm": 41.0}, "HSE06": {"100 T nm": 1.9, "1000 T nm": 40.0}, "r²SCAN with spin–orbit coupling": {"100 T nm": 1.8, "1000 T nm": 45.0}}, "longitudinal_mean": {"r²SCAN": {"100 T nm": 0.62, "1000 T nm": 9.8}, "PBEsol": {"100 T nm": 0.65, "1000 T nm": 11.0}, "LAK": {"100 T nm": 0.6, "1000 T nm": 9.5}, "HSE06": {"100 T nm": 0.61, "1000 T nm": 9.1}, "r²SCAN with spin–orbit coupling": {"100 T nm": 0.4, "1000 T nm": 7.4}}, "in_r²SCAN_at_100_T_nm": {"field along x": {"current along x": 0.63, "current along y": 0.62, "current along z": 2.2}, "field along y": {"current along x": 2.0, "current along y": 0.38, "current along z": 1.1}, "field along z": {"current along x": 3.7, "current along y": 1.3, "current along z": 0.85}}}, "Fermi_surface": {"r²SCAN": {"rho_lambda_1e-16_ohm_m2": {"along a": 16.3, "along b": 15.9, "along c": 25.2, "mean": 18.3}, "mean_speed_1e5_m_s": 5.79, "ballistic_conductance_1e15_S_m2": {"(001)": 0.311, "(100)": 0.415, "(010)": 0.437, "(110)": 0.448, "(101)": 0.406, "(011)": 0.418, "(111)": 0.434}}, "PBEsol": {"rho_lambda_1e-16_ohm_m2": {"along a": 16.0, "along b": 15.7, "along c": 25.8, "mean": 18.2}, "mean_speed_1e5_m_s": 5.42, "ballistic_conductance_1e15_S_m2": {"(001)": 0.309, "(100)": 0.425, "(010)": 0.441, "(110)": 0.451, "(101)": 0.406, "(011)": 0.42, "(111)": 0.435}}, "LAK": {"rho_lambda_1e-16_ohm_m2": {"along a": 16.1, "along b": 15.9, "along c": 24.6, "mean": 18.1}, "mean_speed_1e5_m_s": 5.96, "ballistic_conductance_1e15_S_m2": {"(001)": 0.315, "(100)": 0.417, "(010)": 0.435, "(110)": 0.45, "(101)": 0.411, "(011)": 0.42, "(111)": 0.437}}, "HSE06": {"rho_lambda_1e-16_ohm_m2": {"along a": 16.7, "along b": 16.2, "along c": 25.8, "mean": 18.7}, "mean_speed_1e5_m_s": 6.8, "ballistic_conductance_1e15_S_m2": {"(001)": 0.299, "(100)": 0.4, "(010)": 0.424, "(110)": 0.436, "(101)": 0.397, "(011)": 0.411, "(111)": 0.426}}, "r²SCAN with spin–orbit coupling": {"rho_lambda_1e-16_ohm_m2": {"along a": 17.7, "along b": 16.4, "along c": 34.0, "mean": 20.4}, "mean_speed_1e5_m_s": 5.2, "ballistic_conductance_1e15_S_m2": {"(001)": 0.249, "(100)": 0.382, "(010)": 0.419, "(110)": 0.417, "(101)": 0.356, "(011)": 0.386, "(111)": 0.393}}}, "at_0_K": {"Hall_coefficient_1e-10_m3_C": {"r²SCAN": {"equal_mean_free_paths": {"field along a": -1.92, "field along b": -1.32, "field along c": 1.73, "mean": -0.502}, "equal_relaxation_times": {"field along a": 3.68, "field along b": 3.64, "field along c": 3.71, "mean": 3.68}}}, "largest_change_of_a_component_with_finer_meshes_and_sheets_in_r²SCAN": {"equal_mean_free_paths": {"1e-10_m3_C": 0.004, "percent_of_the_largest_component": 0.2}, "equal_relaxation_times": {"1e-10_m3_C": 0.011, "percent_of_the_largest_component": 0.3}}}, "copper_calculated_likewise": {"Hall_coefficient_at_295_K_1e-10_m3_C": {"with_the_phonons'_scattering": {"r²SCAN": -0.399, "PBEsol": -0.389, "RPBE": -0.477}, "equal_mean_free_paths": {"r²SCAN": -0.357, "PBEsol": -0.358, "LAK": -0.35, "HSE06": -0.375}, "equal_relaxation_times": {"r²SCAN": -0.452, "PBEsol": -0.453, "LAK": -0.444, "HSE06": -0.472}}, "transverse_magnetoresistance_at_100_T_nm_percent": {"r²SCAN": 0.027, "PBEsol": 0.027, "LAK": 0.027, "HSE06": 0.028}}, "structure_in_r²SCAN": {"conventional_cell": {"lengths_A": [6.7242, 4.3538, 7.6666], "angles_deg": [90.0, 90.0, 90.0]}, "primitive_vectors_A": [[6.7242, 0.0, 0.0], [0.0, 4.3538, 0.0], [0.0, 0.0, 7.6666]], "fractional_sites": [["Lu", 0.0276, 0.25, 0.1815], ["Lu", 0.4724, 0.75, 0.6815], ["Lu", 0.9724, 0.75, 0.8185], ["Lu", 0.5276, 0.25, 0.3185], ["Pt", 0.269, 0.25, 0.882], ["Pt", 0.231, 0.75, 0.382], ["Pt", 0.731, 0.75, 0.118], ["Pt", 0.769, 0.25, 0.618], ["Al", 0.1456, 0.25, 0.5625], ["Al", 0.3544, 0.75, 0.0625], ["Al", 0.8544, 0.75, 0.4375], ["Al", 0.6456, 0.25, 0.9375]]}, "notes_on_the_results": {"doubts": ["In HSE06 the program warned of a possible lower state, with a gap or unpaired spins, though true metals can get that warning too. None was searched for.", "The mean Hall coefficient's sign depends on the scattering: r²SCAN's for equal paths is the opposite of that for equal times, and so may be wrong.", "In r²SCAN its bands' parts of the mean Hall coefficient for equal paths nearly cancel, so unequal scattering could change even its sign."]}, "run_times": ["r²SCAN relaxation of the crystal, with a search for lower electronic states, in our DFT code (12 atoms): 364 s on 32 vCPUs (Intel Xeon).", "r²SCAN Fermi sheets at 295 K, with their orbits in a magnetic field, in our DFT code (12 atoms): 789 s on 16 vCPUs (AMD EPYC).", "r²SCAN Fermi sheets at 0 K, with their orbits in a magnetic field, in our DFT code, 2 runs (12 atoms): 40 to 212 s each on 16 vCPUs (AMD EPYC, Intel Xeon).", "PBEsol Fermi sheets at 295 K, with their orbits in a magnetic field, in our DFT code (12 atoms): 358 s on 16 vCPUs (Intel Xeon).", "LAK Fermi sheets at 295 K, with their orbits in a magnetic field, in our DFT code (12 atoms): 569 s on 16 vCPUs (Intel Xeon).", "HSE06 Fermi sheets at 295 K, with their orbits in a magnetic field, in our DFT code (12 atoms): 1,041 s on 16 vCPUs (Intel Xeon).", "r²SCAN with spin–orbit coupling Fermi sheets at 295 K, with their orbits in a magnetic field, in our DFT code, in which at least one calculation stopped for want of memory: 226 s on 16 vCPUs (AMD EPYC).", "r²SCAN with spin–orbit coupling Fermi sheets at 295 K, with their orbits in a magnetic field, in our DFT code (12 atoms): 403 s on 16 vCPUs (Intel Xeon).", "r²SCAN with spin–orbit coupling Fermi sheets at 295 K, for the sum over their triangles, in our DFT code, 2 runs (12 atoms): 280 to 1,555 s each on 16 vCPUs (AMD EPYC, Intel Xeon)."]}